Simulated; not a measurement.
{"formula": "Na2Ti3O7", "space_group": "P2_1/m", "property": "the optical frequencies, with the atoms that move in each", "method": {"name": "lattice dynamics at Γ, starting from the crystal as relaxed in PBE+D3", "program": "our DFT code", "run_in": "PBE+D3", "as_run": ["Our DFT code calculated the vibrations at Γ by perturbation theory in PBE+D3, for the relaxed crystal."], "in_general": "The harmonic frequencies at the zone centre of the primitive cell are calculated in the ground state's own method and magnetic order, for a metal or an insulator. They leave out the longitudinal shift, anharmonicity and the rest of the zone, so they can't show that a crystal is stable. Against 15 or more crystals' measurements, r²SCAN's and HSE06's highest frequency was typically 2 or 3% off, more if soft. Our DFT code gives the force constants, or VASP the forces on displaced atoms, from which our own scripts take them. The scripts impose the crystal's symmetry and the acoustic sum rule, and find the modes."}, "notes": ["Our DFT code calculated the vibrations at Γ by perturbation theory in PBE+D3, for the relaxed crystal."], "structure": {"cell": {"a": 8.531, "b": 3.793, "c": 9.138, "beta": 101.76}, "sites": [["Na", "2e", -0.0018, 0.25, 0.1578], ["Na", "2e", 0.1832, 0.25, 0.5863], ["Ti", "2e", 0.5307, 0.25, 0.2801], ["Ti", "2e", 0.6482, 0.25, 0.9858], ["Ti", "2e", 0.751, 0.25, 0.6769], ["O", "2e", 0.3016, 0.25, 0.3167], ["O", "2e", 0.4135, 0.25, 0.0428], ["O", "2e", 0.5145, 0.25, 0.7534], ["O", "2e", 0.6488, 0.25, 0.4633], ["O", "2e", 0.7206, 0.25, 0.1889], ["O", "2e", 0.828, 0.25, 0.9099], ["O", "2e", 0.9466, 0.25, 0.6527]], "relaxed_in": "PBE+D3", "starting_structure": "a measured one from the Crystallography Open Database"}, "values": {"lowest_optical_vibration_at_Γ_in_cm⁻¹": 74, "highest_vibration_at_Γ_without_the_longitudinal_shift_in_cm⁻¹": 891}, "notes_on_the_results": {"notes": ["Optical vibrations at Γ in cm⁻¹, each with the element that has the largest share of its kinetic energy: 74 (89% Na), 75 (87% Na), 99 (39% Ti), 110 (66% Ti), 115 (47% Na), 117 (87% Na), 117 (73% Na), 119 (82% Na), 138 (66% Na), 148 (53% O), 151 (46% Na), 153 (54% O), 156 (69% Na), 166 (74% Ti), 167 (38% Na), 189 (68% Ti), 189 (60% Ti), 190 (42% Na), 202 (45% Na), 213 (79% O), 215 (46% O), 218 (82% O), 225 (45% O), 228 (50% Na), 230 (57% Na), 243 (64% O), 246 (70% O), 249 (67% O), 254 (36% Na), 267 (67% O), 270 (56% Ti), 275 (78% O), 276 (50% Ti), 279 (78% O), 282 (74% O), 283 (59% O), 290 (77% O), 299 (53% O), 304 (77% O), 308 (51% O), 320 (72% O), 333 (51% O), 338 (84% O), 369 (78% O), 369 (84% O), 382 (95% O), 396 (71% O), 424 (88% O), 429 (89% O), 448 (95% O), 461 (90% O), 465 (85% O), 465 (92% O), 480 (83% O), 505 (94% O), 533 (71% O), 540 (80% O), 559 (72% O), 561 (96% O), 602 (98% O), 626 (99% O), 651 (67% O), 667 (69% O), 699 (89% O), 724 (88% O), 804 (79% O), 823 (81% O), 870 (77% O), 891 (82% O). In a polar crystal these are the transverse frequencies.", "Each element's frequency in cm⁻¹, if one of its atoms moved in every primitive cell, all in step, with the other atoms held, as a root mean square over sites and directions: Na 173, Ti 343 and O 455. That leaves out the forces between an atom and its own copies, the nearest 3.8 Å away, so an atom that moved alone could be far faster. The root mean square of all the frequencies at Γ, with the three acoustic ones as zero, is 394 cm⁻¹."]}, "run_times": {"this_calculation": ["Our DFT code, PBE+D3 DFPT Γ-point phonons with their ground state (24 atoms, 36 k-points): 4.8 min on 16 vCPUs (AMD EPYC)."]}}